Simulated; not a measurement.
{"formula": "Tl4VCl7", "space_group": "C2/m", "property": "magnetic ordering temperature, exchange couplings and magnons", "method": {"name": "r²SCAN+U+rVV10 (U = 1 eV on V) fit to collinear orders' energies, with a classical Monte Carlo", "program": "The DFT code and UppASD 6.0.2", "known_error": "On oxides and fluorides with a U it was mostly too low, and came within a quarter of the measured ordering temperature for 7 of 9 in our first test but only 1 of 11 in a second, where it gave 0.1 to 2 times the measured one, and it was far too high for a ferromagnetic iodide."}, "notes": ["The couplings are from the energies of collinear orders, with the relaxed crystal held. 10 runs were made, in cells of up to 24 atoms. The k-meshes have 16 to 25 points.", "The Curie–Weiss temperature is much rougher than an ordering temperature, and can have the wrong sign where couplings compete.", "A coupling's neighbours are the number of such pairs that an atom of its first site has, on average.", "With the same couplings, quantum spins S would have mean-field and Curie–Weiss temperatures (S + 1)/S times as large as these classical ones.", "With a U the couplings and magnons may still be too strong. Classical spins order too low, which can hide that in the temperature.", "The values leave out spin–orbit coupling.", "The remaining notes are on the crystal's structure and ground state.", "In our tests on five chlorides and bromides, the gap in r²SCAN with a U was up to 1.5 eV too narrow.", "r²SCAN+U+rVV10 can choose the wrong magnetic order, or give one to a crystal that really has none."], "caution": "Some of these results are doubtful; see the notes after them.", "values": {"neel_temperature_K": 8.1, "mean_field_temperature_K": 48, "curie_weiss_temperature_K": -47, "model_keeps_the_order": true, "magnon_bandwidth_meV": 12, "fastest_magnon_speed_km_per_s": 9.0, "mean_spins_with_what_they_induce_μB": {"V": 2.0}, "chief_couplings": [{"pair": "V–V", "distance_Å": 4.92, "neighbours": 2, "spins": "opposed", "J_meV": -5.95}, {"pair": "V–V", "distance_Å": 7.18, "neighbours": 2, "spins": "opposed", "J_meV": -0.15}, {"pair": "V–V", "distance_Å": 8.7, "neighbours": 4, "spins": "parallel", "J_meV": 0.02}]}, "structure": {"cell": {"a": 19.979, "b": 4.918, "c": 7.179, "beta": 104.04}, "sites": [["Tl", "4i", 0.3169, 0, 0.7627], ["Tl", "4i", 0.4212, 0, 0.3567], ["V", "2a", 0, 0, 0], ["Cl", "2b", 0, 0.5, 0], ["Cl", "4i", 0.061, 0, 0.3258], ["Cl", "4i", 0.1073, 0, 0.9138], ["Cl", "4i", 0.2752, 0, 0.3134]], "relaxed_in": "r²SCAN+U+rVV10 (U = 1 eV on V)", "starting_structure": "a calculated one from the Alexandria database"}, "ground_state": {"method": "r²SCAN+U+rVV10", "program": "dft", "energy_above_hull_meV_per_atom": 40, "magnetic_order": "antiferromagnetic"}, "notes_on_the_results": {"notes": ["They are fitted to E = −Σ J e·e over pairs of unit vectors, so a positive J favours parallel spins. There are 4 couplings, out to 10.3 Å, which take in those of longer bonds. Of the couplings, 1 is too small to tell from none, and taken as none. The fit misses the energies by 0.03 meV per spin, where those energies span 12 meV per spin.", "All of one atom's couplings add up to: V +12.3 meV. In such a sum each counts as positive where it favours this order. In the model, parallel spins lie 12 meV per spin above this order, with the structure held.", "In the model this order is stable against every small turn, so no spiral, canting or other order lies lower.", "In one direction its order has next to no stiffness, since its layers or chains are hardly coupled or since couplings cancel, and a lone layer or chain of such spins never quite orders. So the Monte Carlo's figure is only an estimate: the temperature at which the order spreads across the finite sample that was simulated, or across one of its layers. Whether and where the real crystal orders would depend on its anisotropy and on quantum fluctuations, which are left out.", "The magnons are from linear spin-wave theory without anisotropy. The long waves' speed in the slowest direction couldn't be settled."]}, "run_times": {"this_property": ["r²SCAN+U+rVV10 single point, 10 runs (24 atoms, spin-polarised): from 12 s (16 k-points) to 30 s (25 k-points) on 16 vCPUs (Intel Xeon), summing to 3.2 min.", "UppASD, classical Heisenberg Monte Carlo temperature scan with the model's ground state and spin waves (2 spins and 8 couplings per cell, supercells of some thousands of spins): 23 s on 16 vCPUs (AMD EPYC).", "Together these used 57 vCPU-minutes."]}}